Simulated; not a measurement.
{"material": "amorphous CaMgO₂ on monolayer MoS₂", "family": "amorphous insulators on monolayer channels", "design": {"channel": "MoS2", "host": "Ca", "guest": "Mg", "share": 0.5, "nitrogen": 0}, "what": "one cell of amorphous CaMgO₂", "formula": "Ca30Mg30O60", "method": "Quenched from the melt with the learned potential PET-MAD, which also gave the vibrations, and relaxed with its cell in r²SCAN (our DFT code). The gap with vibrations is from one snapshot, so its difference from the gap at rest is noisy. A gap is at Γ. It passes over one filled level for every 20 anions, and up to as many empty ones that are spread over fewer than ten atoms. The optical permittivity is from r²SCAN in VASP.", "check_against_measurements": {"summary": "This method failed its check, against 20 barriers for holes by photoemission on MoS₂ and WS₂ of one or more layers. A change of insulator was 1.31 eV off (root mean square), where 0.5 was allowed and predicting no change gives 1.28. The values were 1.0 eV off, and the worst, one each of TiO₂ and ZnO, 2.5 eV. Three changes of channel on silica were 0.95 eV off, against 0.57. Six conduction edges by internal photoemission were from 0.4 eV too low to 1.4 eV too high. These figures are from before hydrogen was tethered to the anions in the melt. The channel's gap, which the barrier for electrons subtracts, is unchecked, as are the density, the permittivity and the bonds.", "properties": {}}, "caveats": ["By our own rule, a cell is partly crystallised if its cations' strongest Bragg peak is over half a perfect crystal's. Glassy ones have 0.15 to 0.4 of it, and some lie between.", "The hybrid's gaps of these glasses can miss those of real films by about 2 eV either way. Silica's is 9.9 eV against a measured 8.9 (Afanas'ev and Stesmans, 2000)."], "quench_ps": 13.8, "partly_crystallised": false, "density_g_cm3": 2.685, "optical_permittivity_zz": 2.966, "gap_ev": {"r2scan": 2.895, "hse06": 3.829, "dielectric_dependent_pbe0": 5.307, "dielectric_dependent_pbe0_with_vibrations": 5.159}, "cations": {"Ca": {"anions_around": 5.033, "median_bond_angstrom": 2.332}, "Mg": {"anions_around": 4.2, "median_bond_angstrom": 2.003}}, "largest_force_left_ev_angstrom": 0.041, "structure_from_learned_potential": {"lattice_angstrom": [[12.153, 0.0, 0.0], [0.0, 12.153, 0.0], [0.0, 0.0, 12.153]], "sites_fractional": [["Ca", 0.9168, 0.3989, 0.2812], ["O", 0.192, 0.8536, 0.4728], ["Ca", 0.4867, 0.0931, 0.5046], ["O", 0.0161, 0.2727, 0.708], ["O", 0.8871, 0.0535, 0.54], ["O", 0.2535, 0.3635, 0.5802], ["O", 0.1265, 0.8499, 0.8951], ["Ca", 0.147, 0.6626, 0.8828], ["Mg", 0.699, 0.278, 0.4227], ["Ca", 0.2857, 0.4573, 0.7475], ["O", 0.8209, 0.4167, 0.1231], ["Mg", 0.8667, 0.3386, 0.7528], ["O", 0.6727, 0.0423, 0.9412], ["O", 0.6456, 0.0221, 0.4296], ["Mg", 0.1354, 0.8662, 0.3102], ["O", 0.3182, 0.6992, 0.9692], ["O", 0.9603, 0.209, 0.2899], ["O", 0.5021, 0.8155, 0.821], ["O", 0.9924, 0.9656, 0.0632], ["O", 0.9626, 0.5793, 0.211], ["O", 0.4413, 0.4861, 0.9724], ["Mg", 0.118, 0.856, 0.7402], ["O", 0.4483, 0.4803, 0.418], ["O", 0.7221, 0.8809, 0.6172], ["O", 0.9864, 0.6751, 0.9637], ["Ca", 0.7331, 0.1335, 0.102], ["Mg", 0.3028, 0.1859, 0.9587], ["O", 0.1599, 0.4853, 0.9854], ["Ca", 0.0937, 0.3348, 0.8799], ["Ca", 0.0653, 0.0027, 0.4856], ["Mg", 0.0046, 0.712, 0.1268], ["Mg", 0.2895, 0.9287, 0.5876], ["Mg", 0.6637, 0.2346, 0.6701], ["Mg", 0.8082, 0.3306, 0.9827], ["Mg", 0.3632, 0.5884, 0.3231], ["O", 0.7145, 0.2084, 0.2788], ["Ca", 0.6424, 0.9312, 0.7742], ["Ca", 0.5409, 0.4315, 0.6109], ["Mg", 0.8381, 0.4182, 0.5257], ["O", 0.3009, 0.3031, 0.8384], ["Mg", 0.9462, 0.2077, 0.5681], ["Ca", 0.433, 0.7389, 0.6649], ["Ca", 0.499, 0.9944, 0.0178], ["O", 0.2399, 0.5995, 0.4319], ["Mg", 0.2685, 0.215, 0.5062], ["O", 0.5319, 0.0883, 0.1685], ["O", 0.6509, 0.2864, 0.0317], ["O", 0.7684, 0.9876, 0.2046], ["Ca", 0.8568, 0.0774, 0.3533], ["O", 0.4059, 0.5543, 0.6473], ["Ca", 0.3222, 0.8721, 0.8726], ["O", 0.5332, 0.3589, 0.2245], ["O", 0.3193, 0.0913, 0.6019], ["Mg", 0.3226, 0.494, 0.5167], ["Ca", 0.1596, 0.134, 0.7104], ["Ca", 0.4164, 0.1566, 0.7518], ["Ca", 0.5055, 0.6837, 0.9594], ["Mg", 0.9678, 0.847, 0.9453], ["Ca", 0.3061, 0.8038, 0.1429], ["Ca", 0.1337, 0.5669, 0.2804], ["O", 0.3687, 0.194, 0.3837], ["O", 0.3457, 0.2345, 0.1105], ["Ca", 0.1538, 0.6938, 0.5723], ["Ca", 0.3474, 0.0875, 0.2257], ["Ca", 0.784, 0.6324, 0.2013], ["O", 0.7636, 0.2215, 0.8039], ["O", 0.1156, 0.5181, 0.7161], ["Mg", 0.7273, 0.0368, 0.5672], ["O", 0.9856, 0.3728, 0.4853], ["O", 0.669, 0.7147, 0.336], ["O", 0.7857, 0.2606, 0.5611], ["O", 0.9958, 0.9452, 0.3225], ["O", 0.0135, 0.7431, 0.6924], ["O", 0.8729, 0.1834, 0.0029], ["O", 0.1403, 0.2044, 0.0079], ["O", 0.5938, 0.5854, 0.1632], ["O", 0.545, 0.3161, 0.7561], ["O", 0.7516, 0.4311, 0.386], ["Mg", 0.6888, 0.349, 0.1859], ["Ca", 0.609, 0.5393, 0.3484], ["O", 0.859, 0.78, 0.1217], ["Mg", 0.4549, 0.3489, 0.8899], ["Mg", 0.5036, 0.2362, 0.1044], ["Mg", 0.3439, 0.8341, 0.3928], ["O", 0.3236, 0.5209, 0.1818], ["O", 0.8234, 0.4739, 0.6705], ["Mg", 0.5597, 0.7365, 0.2155], ["Mg", 0.0903, 0.3887, 0.6093], ["O", 0.559, 0.281, 0.5017], ["O", 0.109, 0.3847, 0.2683], ["O", 0.1383, 0.7449, 0.2048], ["O", 0.8493, 0.9219, 0.8533], ["O", 0.4361, 0.87, 0.5229], ["Mg", 0.0719, 0.2775, 0.3804], ["O", 0.2802, 0.9293, 0.282], ["Mg", 0.3008, 0.551, 0.0254], ["Mg", 0.6378, 0.0601, 0.2795], ["Ca", 0.7329, 0.8834, 0.042], ["Ca", 0.2171, 0.3533, 0.1296], ["O", 0.4196, 0.7332, 0.2924], ["O", 0.275, 0.0626, 0.8417], ["Mg", 0.8291, 0.0853, 0.883], ["O", 0.0777, 0.9834, 0.6659], ["Ca", 0.6257, 0.84, 0.4644], ["O", 0.1106, 0.1806, 0.503], ["Ca", 0.1558, 0.0078, 0.9844], ["Ca", 0.9714, 0.5035, 0.0374], ["Mg", 0.4639, 0.3218, 0.3678], ["Ca", 0.8998, 0.8946, 0.6698], ["O", 0.9163, 0.4121, 0.8894], ["O", 0.3236, 0.9594, 0.0454], ["O", 0.4728, 0.1837, 0.9343], ["O", 0.5639, 0.8184, 0.0761], ["O", 0.2648, 0.8035, 0.6968], ["Ca", 0.9371, 0.5818, 0.7622], ["Mg", 0.6272, 0.1994, 0.8917], ["O", 0.5984, 0.0864, 0.6685], ["Mg", 0.4798, 0.4785, 0.1319], ["Ca", 0.0031, 0.1506, 0.1203], ["Mg", 0.9121, 0.9129, 0.1924]]}, "structure_after_r2scan": {"lattice_angstrom": [[12.371, -0.235, -0.063], [-0.235, 11.924, 0.026], [-0.063, 0.026, 12.126]], "sites_fractional": [["Ca", 0.9191, 0.396, 0.2812], ["O", 0.1843, 0.8546, 0.4734], ["Ca", 0.4833, 0.0895, 0.5033], ["O", 0.0164, 0.2722, 0.7094], ["O", 0.8832, 0.0468, 0.5379], ["O", 0.2495, 0.3652, 0.5788], ["O", 0.1242, 0.8503, 0.8937], ["Ca", 0.1474, 0.6635, 0.887], ["Mg", 0.6962, 0.2754, 0.4187], ["Ca", 0.2815, 0.46, 0.7486], ["O", 0.8237, 0.4202, 0.1224], ["Mg", 0.8717, 0.3362, 0.7536], ["O", 0.6733, 0.0428, 0.9412], ["O", 0.641, 0.0239, 0.4287], ["Mg", 0.1356, 0.8703, 0.3081], ["O", 0.3168, 0.7005, 0.9688], ["O", 0.9616, 0.2062, 0.2861], ["O", 0.4924, 0.8253, 0.8228], ["O", 0.9945, 0.9593, 0.0654], ["O", 0.9685, 0.5797, 0.2163], ["O", 0.4438, 0.4897, 0.9723], ["Mg", 0.1124, 0.86, 0.7382], ["O", 0.4468, 0.4812, 0.4207], ["O", 0.7126, 0.883, 0.6199], ["O", 0.9874, 0.6741, 0.9653], ["Ca", 0.7373, 0.136, 0.1011], ["Mg", 0.3068, 0.1844, 0.9593], ["O", 0.1616, 0.4819, 0.9858], ["Ca", 0.0903, 0.3291, 0.886], ["Ca", 0.0575, 0.9953, 0.4907], ["Mg", 0.0042, 0.7166, 0.1284], ["Mg", 0.287, 0.929, 0.5827], ["Mg", 0.6627, 0.2404, 0.667], ["Mg", 0.8096, 0.3341, 0.9811], ["Mg", 0.3706, 0.5891, 0.3213], ["O", 0.7189, 0.2085, 0.2757], ["Ca", 0.6365, 0.9356, 0.774], ["Ca", 0.5306, 0.4325, 0.6115], ["Mg", 0.8402, 0.4136, 0.523], ["O", 0.3049, 0.3032, 0.8362], ["Mg", 0.9463, 0.202, 0.5695], ["Ca", 0.4237, 0.7447, 0.6672], ["Ca", 0.5025, 0.99, 0.0168], ["O", 0.2502, 0.613, 0.4303], ["Mg", 0.2664, 0.2141, 0.503], ["O", 0.533, 0.0856, 0.1688], ["O", 0.6543, 0.2882, 0.0304], ["O", 0.7689, 0.9856, 0.2018], ["Ca", 0.8559, 0.0756, 0.353], ["O", 0.4048, 0.5568, 0.6502], ["Ca", 0.3165, 0.8767, 0.872], ["O", 0.5384, 0.357, 0.2278], ["O", 0.3176, 0.0928, 0.6018], ["Mg", 0.3217, 0.4998, 0.5166], ["Ca", 0.1625, 0.1381, 0.7098], ["Ca", 0.4157, 0.1551, 0.7518], ["Ca", 0.5, 0.6874, 0.9549], ["Mg", 0.9674, 0.8459, 0.9422], ["Ca", 0.3106, 0.8045, 0.1448], ["Ca", 0.1391, 0.5713, 0.2799], ["O", 0.3661, 0.1935, 0.3829], ["O", 0.3539, 0.241, 0.1083], ["Ca", 0.1459, 0.6916, 0.5739], ["Ca", 0.3519, 0.0861, 0.2227], ["Ca", 0.7887, 0.6244, 0.2105], ["O", 0.7626, 0.2224, 0.802], ["O", 0.117, 0.5251, 0.7094], ["Mg", 0.7246, 0.0432, 0.5661], ["O", 0.9853, 0.3705, 0.4841], ["O", 0.6701, 0.7138, 0.343], ["O", 0.7845, 0.2497, 0.5554], ["O", 0.9959, 0.9429, 0.3214], ["O", 0.0063, 0.7451, 0.6867], ["O", 0.8775, 0.1867, 0.0013], ["O", 0.1446, 0.2015, 0.013], ["O", 0.5998, 0.5809, 0.1694], ["O", 0.5486, 0.3188, 0.7573], ["O", 0.7574, 0.4318, 0.3805], ["Mg", 0.6909, 0.3538, 0.1861], ["Ca", 0.6118, 0.5349, 0.3533], ["O", 0.8562, 0.7732, 0.1238], ["Mg", 0.4568, 0.351, 0.8888], ["Mg", 0.509, 0.2346, 0.103], ["Mg", 0.3375, 0.823, 0.3942], ["O", 0.3293, 0.5197, 0.1809], ["O", 0.8285, 0.4691, 0.6683], ["Mg", 0.5668, 0.735, 0.2164], ["Mg", 0.0899, 0.3894, 0.6081], ["O", 0.5614, 0.2858, 0.5001], ["O", 0.1132, 0.3858, 0.2689], ["O", 0.1417, 0.7476, 0.2008], ["O", 0.8463, 0.9203, 0.8567], ["O", 0.4288, 0.872, 0.5231], ["Mg", 0.0711, 0.2765, 0.3804], ["O", 0.2831, 0.9274, 0.2845], ["Mg", 0.304, 0.5482, 0.0241], ["Mg", 0.6397, 0.0567, 0.2767], ["Ca", 0.7355, 0.8783, 0.0378], ["Ca", 0.2212, 0.3494, 0.1338], ["O", 0.4267, 0.738, 0.2908], ["O", 0.2714, 0.0628, 0.8416], ["Mg", 0.8256, 0.0867, 0.8826], ["O", 0.0636, 0.9908, 0.674], ["Ca", 0.6168, 0.8379, 0.4663], ["O", 0.1091, 0.1778, 0.5026], ["Ca", 0.1575, 0.0049, 0.9895], ["Ca", 0.9777, 0.5026, 0.0422], ["Mg", 0.4632, 0.3224, 0.3676], ["Ca", 0.8902, 0.8929, 0.6719], ["O", 0.9215, 0.414, 0.8893], ["O", 0.3259, 0.9648, 0.0472], ["O", 0.4745, 0.1817, 0.9333], ["O", 0.5665, 0.8161, 0.0741], ["O", 0.2568, 0.806, 0.6964], ["Ca", 0.9403, 0.5808, 0.7627], ["Mg", 0.6264, 0.2019, 0.8889], ["O", 0.5933, 0.089, 0.6675], ["Mg", 0.4818, 0.4757, 0.133], ["Ca", 0.0038, 0.1457, 0.1194], ["Mg", 0.9085, 0.9102, 0.1935]]}, "run_times": ["r²SCAN and HSE06 on the channel in our DFT code, 2 runs (3 to 12 atoms): 8 to 30 s each on 16 vCPUs (AMD EPYC, Intel Xeon).", "melt, quench and vibrations of the glass with PET-MAD, 6 runs (120 atoms): 2,224 to 3,639 s each on 4 vCPUs (AMD EPYC).", "r²SCAN relaxation of the glass in our DFT code, 6 runs (120 atoms): 100 to 439 s each on 16 vCPUs (AMD EPYC, Intel Xeon).", "levels of the glass in our DFT code, once with HSE06 and twice with dielectric-dependent PBE0, 6 runs (120 atoms): 294 to 620 s each on 16 vCPUs (AMD EPYC).", "melt and quench of the film with PET-MAD, 16 runs (144 atoms): 1,894 to 3,994 s each on 4 vCPUs (AMD EPYC).", "relaxation of the sheet on the film with PET-MAD and D3, 16 runs (180 atoms): 524 to 746 s each on 4 vCPUs (AMD EPYC).", "r²SCAN+rVV10 relaxation of the stack in our DFT code, 16 runs (180 atoms): 77 to 166 s each on 16 vCPUs (AMD EPYC)."]}